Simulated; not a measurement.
{"formula": "C10H9N3O2S", "space_group": "P-1", "property": "effective masses", "method": {"name": "r²SCAN+rVV10 without spin–orbit coupling or phonons, as the bare bands' conductivity masses, averaged over each edge's carriers at 300 K", "program": "The DFT code and BoltzTraP2 26.3.1"}, "notes": ["A carrier's mass is the harmonic mean over directions.", "The distance to the next band is the least at one k-point, among the states within 0.1 eV of the edge.", "Values are capped at 50 mₑ. A heavier mass is only rough, and the interpolation's noise can make it far too light.", "Coordinates of k are in the reciprocal axes of the conventional cell.", "The remaining notes are on the crystal's structure and ground state.", "In a crystal of molecules, the gap in r²SCAN+rVV10 was typically 35 to 45% narrower than by G₀W₀ in our tests."], "caution": "Some of these results are doubtful; see the notes after them.", "values": {"electron_mass_mₑ": 5.3, "electron_masses_by_direction_mₑ": {"at 7° from b": 2.1, "at 21° from the normal to the bc plane": 10, "normal to the ab plane": "over 50"}, "electron_density_of_states_mass_mₑ": 6.7, "effective_density_of_conduction_states_at_300_K_per_cm3": 4.3e+20, "conduction_bottom_at": "zone-boundary point k = (0, 0.5, 0)", "distance_to_the_next_conduction_band_eV": 0.34, "hole_mass_mₑ": 5.3, "hole_masses_by_direction_mₑ": {"at 13° from the normal to the ac plane": 2.8, "at 8° from a": 5.0, "normal to the ab plane": "over 50"}, "hole_density_of_states_mass_mₑ": 5.1, "effective_density_of_valence_states_at_300_K_per_cm3": 2.9e+20, "valence_top_at": "zone-boundary point k = (0.5, −0.5, 0)", "distance_to_the_next_valence_band_eV": 0.21}, "structure": {"cell": {"a": 5.994, "b": 7.522, "c": 12.53, "alpha": 92.73, "beta": 107.65, "gamma": 111.99}, "sites": [["C", "2i", 0.0642, 0.3209, 0.4162], ["C", "2i", 0.0352, 0.0511, 0.6783], ["C", "2i", 0.1817, 0.1049, 0.3202], ["C", "2i", 0.2313, 0.2919, 0.3678], ["C", "2i", 0.1523, 0.8354, 0.5831], ["C", "2i", 0.1854, 0.7693, 0.9317], ["C", "2i", 0.2044, 0.0238, 0.6308], ["C", "2i", 0.3958, 0.7013, 0.0992], ["C", "2i", 0.4005, 0.2775, 0.9394], ["C", "2i", 0.3841, 0.7826, 0.8931], ["H", "2i", 0.1041, 0.4675, 0.4526], ["H", "2i", 0.0394, 0.2828, 0.9121], ["H", "2i", 0.0178, 0.7894, 0.8808], ["H", "2i", 0.3091, 0.079, 0.2819], ["H", "2i", 0.3975, 0.4145, 0.3659], ["H", "2i", 0.2804, 0.8119, 0.5443], ["H", "2i", 0.3936, 0.6611, 0.1807], ["H", "2i", 0.3703, 0.1472, 0.6293], ["H", "2i", 0.3743, 0.8098, 0.8079], ["O", "2i", 0.157, 0.6998, 0.2911], ["O", "2i", 0.2872, 0.4257, 0.7055], ["N", "2i", 0.1819, 0.2981, 0.8749], ["N", "2i", 0.1946, 0.7286, 0.035], ["N", "2i", 0.4075, 0.2376, 0.0428], ["S", "2i", 0.087, 0.2871, 0.7366]], "relaxed_in": "r²SCAN+rVV10", "starting_structure": "a measured one from the Crystallography Open Database"}, "ground_state": {"method": "r²SCAN+rVV10", "program": "dft", "energy_above_hull_meV_per_atom": 267, "magnetic_order": "none"}, "notes_on_the_results": {"notes": ["Electrons, whose edge lies at the zone-boundary point k = (0, 0.5, 0): 2.13 mₑ at 7° from b, 10.2 at 21° from the normal to the bc plane and 340 normal to the ab plane, with a harmonic mean of 5.26. Their density-of-states mass, with all bands and valleys, is 6.69 mₑ. At the edge's own wavevector, the next band lies 0.53 eV higher. Among the states within 0.1 eV of the edge, that vertical distance falls to about 0.34 eV.", "Holes, whose edge lies at the zone-boundary point k = (0.5, −0.5, 0): 2.75 mₑ at 13° from the normal to the ac plane, 4.96 at 8° from a and 370 normal to the ab plane, with a harmonic mean of 5.28. Their density-of-states mass, with all bands and valleys, is 5.06 mₑ. At the edge's own wavevector, the next band lies 0.31 eV lower. Among the states within 0.1 eV of the edge, that vertical distance falls to about 0.21 eV.", "HSE06 puts the valence top at zone-boundary point k = (−0.5, 0.5, 0.5), so the holes' masses may differ from these.", "The remaining notes are on the crystal's structure and ground state.", "Its volume ends 5% smaller than in the measured structure from which it began. The calculation leaves out thermal and zero-point expansion."], "on_the_method": {"known_error": "We have no test on crystals of molecules or on bands as narrow as its electrons' and holes', whose masses depend strongly on the functional, and whose real carriers often hop as small polarons."}}, "run_times": {"this_property": ["r²SCAN+rVV10 single point with band energies, 5 runs (50 atoms, 24 k-points): from 12 s (bands at 62 k-points) to 36 s (bands at 320 k-points) on 16 vCPUs (AMD EPYC), summing to 2.0 min.", "BoltzTraP2, band interpolation and Boltzmann transport (50 atoms, 6 bands, 385 irreducible k-points): 5 s on 4 vCPUs (Intel Xeon).", "Together these used 33 vCPU-minutes."]}}